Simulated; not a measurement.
{"formula": "Gd3Sn7", "space_group": "Cmmm", "property": "Bader charges", "method": {"name": "r²SCAN, with Bader's analysis of the density", "program": "our DFT code", "known_error": "In our tests on over 100 crystals, our DFT code's and VASP's mean charges of an element differed by 0.01 e in the median, and by about 0.3 e at most, in perchlorates, where our DFT code's match a calculation with all the electrons."}, "notes": ["Sites are numbered by element in the order of the structure's list, and are given only where an element's atoms differ by 0.05 e or more.", "A Bader charge is not an oxidation state: in a salt it's usually smaller, and in an alloy it also counts how the atoms share the space.", "Our own script averages the atoms' charges, and gives any maximum of the density on a bond between two like atoms of a non-metal or metalloid to those atoms.", "Electrons between the atoms, as in an electride, count as an atom's unless the density has a maximum there.", "The values leave out spin–orbit coupling.", "The remaining notes are on the crystal's structure and ground state.", "r²SCAN can choose the wrong magnetic order in a metal."], "values": {"mean_charges_e": {"Gd": 1.38, "Sn": -0.59}, "charges_of_unlike_sites_e": {"Gd1": 1.32, "Gd2": 1.41, "Sn1": -0.48, "Sn2": -0.91, "Sn3": -0.46, "Sn4": -0.46}, "mean_basin_volumes_Å3": {"Gd": 19.4, "Sn": 29.4}}, "structure": {"cell": {"a": 4.4, "b": 26.92, "c": 4.454}, "sites": [["Gd", "2a", 0, 0, 0], ["Gd", "4j", 0, 0.3128, 0.5], ["Sn", "2c", 0.5, 0, 0.5], ["Sn", "4i", 0, 0.2133, 0], ["Sn", "4i", 0, 0.4039, 0], ["Sn", "4j", 0, 0.0948, 0.5]], "relaxed_in": "r²SCAN", "starting_structure": "a measured one from the Crystallography Open Database"}, "ground_state": {"method": "r²SCAN", "program": "our DFT code", "energy_above_hull_meV_per_atom": 7, "magnetic_order": "antiferromagnetic"}, "run_times": {"this_property": ["Our DFT code, r²SCAN single point with Bader charges (20 atoms, 240 k-points, spin-polarised): 4.3 min on 16 vCPUs (AMD EPYC)."]}}